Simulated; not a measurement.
{"formula": "CaGeI4", "space_group": "C2/m", "property": "effective masses", "method": {"name": "r²SCAN+rVV10 without spin–orbit coupling or phonons, as the bare bands' conductivity masses, averaged over each edge's carriers at 300 K", "program": "The DFT code and BoltzTraP2 26.3.1", "known_error": "In our tests against HSE06 with spin–orbit coupling, r²SCAN's mean masses were 8% off for the electrons of 12 semiconductors and 13% off for the holes of nine, which were mostly too light."}, "notes": ["The layers lie in the bc plane.", "A carrier's mass is the harmonic mean over directions.", "The distance to the next band is the least at one k-point, among the states within 0.1 eV of the edge.", "Spin–orbit coupling on its heavy atoms can change the masses markedly.", "Coordinates of k are in the reciprocal axes of the conventional cell.", "The remaining notes are on the crystal's structure and ground state.", "The gap of a halide in r²SCAN+rVV10 is typically 25 to 35% too narrow, by our tests.", "With spin–orbit coupling a gap in r²SCAN+rVV10 is usually too narrow, so it needn't be nearer the real one than the gap without."], "structure": {"cell": {"a": 15.757, "b": 4.338, "c": 7.576, "beta": 118.54}, "sites": [["Ca", "2a", 0, 0, 0], ["Ge", "2d", 0, 0.5, 0.5], ["I", "4i", 0.1258, 0, 0.7831], ["I", "4i", 0.3728, 0, 0.6962]], "relaxed_in": "r²SCAN+rVV10", "starting_structure": "a calculated one, made by putting other elements into a structure from the Materials Project or the Crystallography Open Database and relaxing it with the learned potential PET-OMat"}, "values": {"electron_mass_mₑ": 0.42, "electron_masses_by_direction_mₑ": {"along b": 0.2, "at 13° from the normal to the ab plane": 0.67, "at 13° from a": 1.5}, "electron_mass_within_layers_mₑ": 0.33, "electron_density_of_states_mass_mₑ": 0.55, "effective_density_of_conduction_states_at_300_K_per_cm3": 1e+19, "conduction_bottom_at": "zone-boundary point k = (1, 0, 0)", "distance_to_the_next_conduction_band_eV": 0.56, "hole_mass_mₑ": 1.2, "hole_masses_by_direction_mₑ": {"along b": 0.77, "at 14° from the normal to the ab plane": 1.0, "at 14° from a": 3.1}, "hole_mass_within_layers_mₑ": 1.0, "hole_density_of_states_mass_mₑ": 3.6, "effective_density_of_valence_states_at_300_K_per_cm3": 1.7e+20, "valence_top_at": "near k = (0.02, 0.28, 0)", "distance_to_the_next_valence_band_eV": 0.57}, "ground_state": {"method": "r²SCAN+rVV10", "program": "dft", "energy_above_hull_meV_per_atom": 7, "magnetic_order": "none"}, "run_times": {"this_property": ["r²SCAN+rVV10 single point with band energies, 3 runs (6 atoms, 48 k-points): from 11 s (bands at 22 k-points) to 25 s (bands at 72 k-points) on 4 vCPUs (Intel Xeon), summing to 47 s.", "r²SCAN+rVV10 single point with band energies, 4 runs (6 atoms, 48 k-points): from 6 s (bands at 293 k-points) to 25 s (bands at 262 k-points) on 16 vCPUs, summing to 57 s.", "BoltzTraP2, band interpolation and Boltzmann transport (6 atoms, 2 bands, 609 irreducible k-points): 39 s on 4 vCPUs (Intel Xeon).", "Together these used 21 vCPU-minutes."]}}